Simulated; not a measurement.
{"formula": "PSe", "space_group": "C2/m", "property": "effective masses", "method": {"name": "r²SCAN+rVV10 without spin–orbit coupling or phonons, as the bare bands' conductivity masses, averaged over each edge's carriers at 300 K", "program": "The DFT code and BoltzTraP2 26.3.1", "known_error": "In our tests against HSE06 with spin–orbit coupling, r²SCAN's mean masses were 8% off for the electrons of 12 semiconductors and 13% off for the holes of nine, which were mostly too light."}, "notes": ["A carrier's mass is the harmonic mean over directions.", "The distance to the next band is the least at one k-point, among the states within 0.1 eV of the edge.", "Coordinates of k are in the reciprocal axes of the conventional cell.", "The remaining notes are on the crystal's structure and ground state.", "The gap in r²SCAN+rVV10 is typically 20 to 30% too narrow, by our tests."], "caution": "The crystal's structure or ground state is in some doubt; see the notes after the results.", "values": {"electron_mass_mₑ": 0.29, "electron_masses_by_direction_mₑ": {"along b": 0.13, "at 13° from a": 0.45, "at 13° from the normal to the ab plane": 2.0}, "electron_density_of_states_mass_mₑ": 0.7, "effective_density_of_conduction_states_at_300_K_per_cm3": 1.5e+19, "conduction_bottom_at": "near k = (1.05, 0, −0.17)", "distance_to_the_next_conduction_band_eV": 0.43, "hole_mass_mₑ": 0.74, "hole_masses_by_direction_mₑ": {"at 19° from the normal to the ab plane": 0.47, "along b": 0.79, "at 19° from a": 1.5}, "hole_density_of_states_mass_mₑ": 1.3, "effective_density_of_valence_states_at_300_K_per_cm3": 3.6e+19, "valence_top_at": "near k = (1, 0.14, −0.5)", "distance_to_the_next_valence_band_eV": 1.34}, "structure": {"cell": {"a": 10.965, "b": 3.349, "c": 6.811, "beta": 118.79}, "sites": [["P", "4i", 0.0592, 0, 0.1867], ["Se", "4i", 0.2911, 0, 0.7963]], "relaxed_in": "r²SCAN+rVV10", "starting_structure": "a calculated one from the Alexandria database"}, "ground_state": {"method": "r²SCAN+rVV10", "program": "dft", "energy_above_hull_meV_per_atom": 76, "magnetic_order": "none"}, "notes_on_the_results": {"notes": ["The remaining notes are on the crystal's structure and ground state.", "The crystal lies 76 meV per atom above another structure of this formula, one from the Materials Project in space group P2_1/c."]}, "run_times": {"this_property": ["r²SCAN+rVV10 single point with band energies, 6 runs (4 atoms, 108 k-points): from 10 s (bands at 1 k-point) to 32 s (bands at 320 k-points) on 4 vCPUs (Intel Xeon), summing to 1.8 min.", "BoltzTraP2, band interpolation and Boltzmann transport (4 atoms, 2 bands, 617 irreducible k-points): 10 s on 4 vCPUs (AMD EPYC).", "Together these used 7.9 vCPU-minutes."]}}